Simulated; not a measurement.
{"material": "Lu on AlP(001)", "family": "semiconductors under one contact", "design": {"semiconductor": "AlP", "face": "(001)", "contact": "Lu"}, "name": "Lu on AlP(001)", "semiconductor": "AlP", "semiconductor_face": "(001)", "contact": "Lu", "contact_structure": "hcp", "contact_space_group": "P6_3/mmc", "spin": "none, so any magnetic order is left out", "terminating_element": null, "segregated_element": null, "method": "Periodic cells of alternating semiconductor and contact, each with two interfaces and its own orientation of the contact, which takes the strain. The learned potential PET-MAD chose each cell's endings and arrangement. Our DFT code then relaxed all but the semiconductor's middle in r²SCAN (PAW, 480 eV). A barrier joins r²SCAN's Fermi level to the bulk's HSE06 band edges through the electrostatic potential in that middle, with spin–orbit coupling in the valence edge. It and the interface energy are means of the cell's two interfaces. The interface energy is against the bulk semiconductor and the strained contact, whose strain energy is the learned potential's, at the chemical potentials given, which are in the middle of any range that is left free, and against the pure element for any added atoms. That with no reservoir has each cell at the potentials that favour it least, of those that the two crystals allow. A relaxation has settled once its forces are under 0.12 eV/Å and the next step promises under 0.03 eV, or once they are under 0.35 eV/Å and two steps have gained under 0.03 eV.", "check_against_measurements": {"summary": "The calculated electron barriers were compared with 84 published values, for cleanly laid metals and a few silicides on 16 semiconductors, and their difference between two semiconductors under one contact was 0.42 eV off (root mean square), or 0.38 eV without two partly finished cases. Diamond, SiC, GaN and ZnO were then set aside, as their barriers had been 0.6 to 1.2 eV off in separate checks of changing the contact, and on the other eleven it was 0.30 eV off, against 0.58 eV for predicting none, with barriers that were 0.16 eV too low on average, and nearly 0.4 eV on ZnS, ZnTe and CdTe. The difference between two contacts on one III–V crystal was worse than predicting none, and so was that between two nitrides or other such compounds on Si or Ge. On Ge, counting a later comparison, six of the seven contacts that were calculated under 0.35 eV measure 0.49 to 0.60. The ordered alloys, InAs, GaSb, AlSb, AlP, BP, BAs, BeTe, CdSe, the polar faces of CdS, compound contacts on any of these but Si and Ge, hole barriers, interface energies and the effect of changing the face are unchecked.", "properties": {"electron barrier": {"bar": "missed, with an error in a change of 0.42 eV, against a bar of 0.40 and 1.50 for predicting no change, once two partly finished cases are counted", "least_change_taken_as_resolved": "0.45 eV"}}, "failed": {"a barrier's change between two contacts on one III–V crystal": "an error in a change of 0.22 eV, against a bar of 0.40 and 0.17 for predicting no change", "a barrier's change between two nitrides or other such compounds on Si or Ge": "an error in a change of 0.36 eV, against a bar of 0.40 and 0.26 for predicting no change"}}, "notes": ["the 4f electrons of Lu are held in the core, as for a trivalent atom", "every interface is clean and at 0 K; the search lets the outer 3 to 4 Å of each crystal mix, which for a reactive metal can take up most or all of the contact, as that may be only 11 Å thick", "the search is short and can miss the lowest arrangement, and the barriers have no image lowering or band bending", "the k-mesh is shifted to leave out the zone's centre, so states at a band's very edge aren't sampled; a negative barrier means that the Fermi level lies in the band, and its size is rough", "VASP supplied the band edges' small steps from the k-mesh to the true extrema, and the spin–orbit shift"], "caution": "Some of these results are doubtful; see the notes after them.", "electron_barrier_eV": 0.41, "hole_barrier_eV": 1.85, "hse06_band_gap_eV": 2.26, "interface_energy_J_per_m2": -1.35, "interface_energy_with_no_reservoir_J_per_m2": -0.9, "values_are": "means over the cells", "cells_without_a_result": 0, "barrier_standard_error_eV": 0.15, "barrier_standard_error_is": "from these cells' scatter", "chemical_potentials_against_the_elements_eV": {"Al": -0.75, "P": -0.75, "Lu": 0.0}, "cells": [{"contact_face": "(10-10)", "contact_strains_percent": [3.7, 0.0], "area_angstrom2": 59.9, "formula": "Al30Lu28P35", "electron_barrier_eV": 0.7, "hole_barrier_eV": 1.56, "interface_energy_J_per_m2": -1.46, "rough_electron_barriers_at_the_semiconductors_upper_and_lower_faces_from_the_field_in_its_middle_eV": [0.46, 0.93], "depth_of_the_deepest_atom_whose_bonding_differs_from_the_bulks_angstrom": 5.3, "k_mesh": [6, 2, 1], "largest_force_eV_per_angstrom": 0.047, "relaxation_settled": true, "thickest_mixed_layer_angstrom": 4.3, "contact_atoms": 28, "contact_atoms_over_3.6_angstrom_from_the_semiconductors": 7, "structure_from_the_learned_potential": {"lattice_angstrom": [[3.869, 3.869, 0.0], [-7.738, 7.738, 0.0], [-3.535, 1.864, 34.346]], "species": ["Lu", "Lu", "Lu", "P", "Lu", "P", "P", "Lu", "Lu", "Lu", "Lu", "Al", "Al", "Lu", "P", "Lu", "P", "P", "P", "Al", "Al", "Al", "Al", "Al", "Al", "P", "P", "P", "P", "Al", "Al", "Al", "Al", "P", "P", "P", "P", "Al", "Al", "Al", "Al", "P", "P", "P", "P", "Al", "Al", "Al", "Al", "P", "P", "P", "P", "Al", "Al", "Al", "Al", "P", "P", "P", "P", "Al", "Al", "Al", "Al", "P", "P", "P", "P", "Al", "Al", "Lu", "Lu", "Lu", "Lu", "P", "P", "P", "P", "Lu", "Lu", "Lu", "Lu", "Lu", "Lu", "Lu", "Lu", "Lu", "Lu", "Lu", "Lu", "Lu", "Lu"], "cartesian_positions_angstrom": [[-5.022, 4.888, -14.898], [-2.608, 2.28, -14.053], [0.021, -0.223, -14.119], [-3.147, 8.776, -13.149], [-0.32, 3.724, -12.082], [-3.064, 4.701, -12.448], [0.703, 0.77, -11.626], [-1.616, 7.126, -11.671], [-5.008, 6.648, -12.005], [3.24, 2.062, -11.159], [-1.771, 1.4, -10.52], [-0.123, 3.447, -9.078], [-3.879, 7.461, -9.322], [-2.977, 4.577, -9.59], [-0.414, 5.789, -9.717], [1.109, 0.345, -8.879], [-5.748, 5.42, -9.622], [2.216, 3.028, -8.971], [-1.802, 3.251, -7.422], [0.633, 0.0, -5.986], [0.159, 3.864, -6.088], [-3.854, 3.856, -6.166], [-4.368, 7.737, -6.309], [-1.664, 7.273, -8.114], [2.345, 4.673, -7.201], [0.0, 1.935, -4.788], [0.0, 5.804, -4.788], [-3.869, 5.804, -4.788], [-3.869, 9.673, -4.788], [-1.935, 9.673, -3.42], [1.935, 1.935, -3.42], [1.935, 5.804, -3.42], [-1.935, 5.804, -3.42], [-5.804, 7.738, -2.052], [1.935, 3.869, -2.052], [-1.935, 3.869, -2.052], [-1.935, 7.738, -2.052], [-3.869, 3.869, -0.684], [-3.869, 7.738, -0.684], [0.0, 0.0, -0.684], [0.0, 3.869, -0.684], [-3.869, 5.804, 0.684], [-3.869, 9.673, 0.684], [0.0, 1.935, 0.684], [0.0, 5.804, 0.684], [1.935, 5.804, 2.052], [-1.935, 5.804, 2.052], [-5.804, 5.804, 2.052], [1.935, 1.935, 2.052], [-1.935, 3.869, 3.42], [-1.935, 7.738, 3.42], [-5.804, 7.738, 3.42], [1.935, 3.869, 3.42], [0.0, 0.0, 4.788], [0.0, 3.869, 4.788], [-3.869, 3.869, 4.788], [-3.869, 7.738, 4.788], [-0.006, 1.921, 6.168], [-0.001, 5.818, 6.175], [-3.868, 5.784, 6.158], [-3.864, 9.69, 6.165], [-5.803, 9.677, 7.52], [-1.926, 9.671, 7.523], [-1.934, 1.951, 7.538], [-1.943, 5.802, 7.536], [1.705, 3.876, 8.92], [-5.542, 7.747, 8.915], [-2.189, 7.735, 8.919], [-1.731, 3.881, 8.969], [-3.851, 11.327, 9.593], [-0.039, 7.41, 9.655], [1.933, 5.706, 11.039], [-5.769, 9.606, 11.043], [-1.943, 9.575, 11.011], [-1.955, 5.675, 11.159], [-7.663, 7.752, 12.008], [-3.792, 7.813, 12.031], [0.036, 3.826, 12.046], [-0.078, 7.607, 12.083], [-5.56, 7.399, 13.908], [-0.142, 2.068, 14.069], [-2.05, 7.891, 14.187], [0.284, 5.59, 14.114], [3.079, 2.648, 14.362], [1.153, 0.807, 16.761], [-1.758, 3.755, 16.267], [-4.062, 6.024, 16.423], [1.537, 4.311, 16.866], [-0.87, 6.712, 17.297], [-3.238, 9.052, 17.138], [-0.452, 2.411, 19.03], [-2.87, 4.848, 19.192], [-5.277, 7.222, 19.477]]}, "structure_relaxed_in_r2scan": {"lattice_angstrom": [[3.869, 3.869, 0.0], [-7.738, 7.738, 0.0], [-3.603, 1.916, 34.524]], "species": ["Lu", "Lu", "Lu", "P", "Lu", "P", "P", "Lu", "Lu", "Lu", "Lu", "Al", "Al", "Lu", "P", "Lu", "P", "P", "P", "Al", "Al", "Al", "Al", "Al", "Al", "P", "P", "P", "P", "Al", "Al", "Al", "Al", "P", "P", "P", "P", "Al", "Al", "Al", "Al", "P", "P", "P", "P", "Al", "Al", "Al", "Al", "P", "P", "P", "P", "Al", "Al", "Al", "Al", "P", "P", "P", "P", "Al", "Al", "Al", "Al", "P", "P", "P", "P", "Al", "Al", "Lu", "Lu", "Lu", "Lu", "P", "P", "P", "P", "Lu", "Lu", "Lu", "Lu", "Lu", "Lu", "Lu", "Lu", "Lu", "Lu", "Lu", "Lu", "Lu", "Lu"], "cartesian_positions_angstrom": [[-4.934, 4.761, -14.857], [-2.538, 2.266, -14.158], [0.117, -0.185, -14.054], [-3.111, 8.837, -13.168], [-0.353, 3.83, -12.074], [-3.071, 4.67, -12.51], [0.776, 0.736, -11.563], [-1.669, 7.17, -11.66], [-4.972, 6.63, -11.979], [3.354, 1.997, -11.088], [-1.708, 1.35, -10.692], [-0.263, 3.354, -9.152], [-3.868, 7.382, -9.239], [-2.94, 4.552, -9.658], [-0.352, 5.779, -9.845], [1.122, 0.414, -8.859], [-5.737, 5.393, -9.593], [2.064, 3.088, -9.114], [-1.776, 3.382, -7.357], [0.501, 0.001, -6.009], [0.235, 3.883, -6.091], [-3.859, 3.848, -6.167], [-4.434, 7.725, -6.287], [-1.58, 7.195, -8.187], [2.343, 4.783, -7.381], [0.0, 1.935, -4.788], [0.0, 5.804, -4.788], [-3.869, 5.804, -4.788], [-3.869, 9.673, -4.788], [-1.935, 9.673, -3.42], [1.935, 1.935, -3.42], [1.935, 5.804, -3.42], [-1.935, 5.804, -3.42], [-5.804, 7.738, -2.052], [1.935, 3.869, -2.052], [-1.935, 3.869, -2.052], [-1.935, 7.738, -2.052], [-3.869, 3.869, -0.684], [-3.869, 7.738, -0.684], [0.0, 0.0, -0.684], [0.0, 3.869, -0.684], [-3.869, 5.804, 0.684], [-3.869, 9.673, 0.684], [0.0, 1.935, 0.684], [0.0, 5.804, 0.684], [1.935, 5.804, 2.052], [-1.935, 5.804, 2.052], [-5.804, 5.804, 2.052], [1.935, 1.935, 2.052], [-1.935, 3.869, 3.42], [-1.935, 7.738, 3.42], [-5.804, 7.738, 3.42], [1.935, 3.869, 3.42], [0.0, 0.0, 4.788], [0.0, 3.869, 4.788], [-3.869, 3.869, 4.788], [-3.869, 7.738, 4.788], [-0.003, 1.928, 6.155], [-0.015, 5.807, 6.161], [-3.876, 5.781, 6.174], [-3.865, 9.686, 6.165], [-5.806, 9.684, 7.519], [-1.94, 9.641, 7.557], [-1.944, 1.937, 7.508], [-1.941, 5.765, 7.548], [1.677, 3.893, 8.901], [-5.562, 7.758, 8.893], [-2.209, 7.675, 8.926], [-1.727, 3.824, 8.952], [-3.872, 11.339, 9.577], [-0.043, 7.859, 9.668], [1.917, 5.75, 10.987], [-5.783, 9.616, 10.993], [-1.946, 9.637, 10.963], [-2.053, 5.757, 11.19], [-7.653, 7.832, 11.975], [-3.816, 7.988, 12.103], [-0.021, 3.87, 12.042], [-0.118, 7.58, 12.066], [-5.576, 7.422, 13.888], [-0.112, 2.11, 14.034], [-2.006, 7.918, 14.131], [0.307, 5.566, 14.118], [3.153, 2.59, 14.228], [1.195, 0.841, 16.719], [-1.676, 3.731, 16.414], [-4.018, 6.064, 16.505], [1.673, 4.231, 16.897], [-0.784, 6.699, 17.433], [-3.211, 9.145, 17.168], [-0.357, 2.329, 19.149], [-2.855, 4.881, 19.385], [-5.36, 7.292, 19.52]]}}, {"contact_face": "(10-10)", "contact_strains_percent": [-1.6, -5.1], "area_angstrom2": 89.8, "formula": "Al54Lu43P60", "electron_barrier_eV": 0.17, "hole_barrier_eV": 2.08, "interface_energy_J_per_m2": -1.4, "k_mesh": [4, 4, 1], "largest_force_eV_per_angstrom": 0.101, "relaxation_settled": true, "thickest_mixed_layer_angstrom": 4.8, "contact_atoms": 43, "contact_atoms_over_3.6_angstrom_from_the_semiconductors": 10, "structure_from_the_learned_potential": {"lattice_angstrom": [[3.869, 7.738, 0.0], [-7.738, 7.738, 0.0], [1.425, 0.945, 38.507]], "species": ["Lu", "Lu", "Lu", "Lu", "Lu", "Lu", "Lu", "Lu", "Lu", "Lu", "P", "P", "P", "P", "Lu", "Lu", "P", "Lu", "Lu", "P", "Lu", "Lu", "P", "Al", "Al", "Al", "Al", "Al", "Al", "P", "P", "P", "P", "P", "P", "Al", "Al", "Al", "Al", "Al", "Al", "P", "P", "P", "P", "P", "P", "Al", "Al", "Al", "Al", "Al", "Al", "P", "P", "P", "P", "P", "P", "Al", "Al", "Al", "Al", "Al", "Al", "P", "P", "P", "P", "P", "P", "Al", "Al", "Al", "Al", "Al", "Al", "P", "P", "P", "P", "P", "P", "Al", "Al", "Al", "Al", "Al", "Al", "P", "P", "P", "P", "P", "P", "Al", "Al", "Al", "Al", "Al", "Al", "P", "P", "P", "P", "P", "P", "Al", "Al", "Al", "Al", "Al", "Al", "P", "P", "P", "P", "P", "P", "Lu", "Al", "Al", "Al", "Al", "Lu", "Lu", "Lu", "P", "P", "Lu", "Al", "Lu", "Lu", "P", "Al", "P", "P", "Lu", "Lu", "Lu", "Lu", "Lu", "Lu", "Lu", "Lu", "Lu", "Lu", "Lu", "Lu", "Lu", "Lu", "Lu", "Lu", "Lu", "Lu", "Lu", "Lu"], "cartesian_positions_angstrom": [[-2.212, 6.812, -17.825], [1.363, 7.138, -17.595], [0.261, 1.262, -17.416], [-3.036, 10.26, -17.758], [-0.774, 12.33, -16.866], [-4.699, 8.049, -16.217], [-3.639, 13.868, -16.032], [1.772, 3.821, -16.162], [-1.756, 3.312, -15.965], [-0.588, 8.868, -15.661], [-0.416, 5.791, -16.126], [2.229, 8.374, -15.242], [-0.267, 11.42, -14.238], [-4.461, 12.371, -13.877], [-2.569, 6.014, -14.29], [-7.023, 9.142, -13.96], [-0.528, 3.899, -13.529], [-2.913, 10.194, -13.913], [1.076, 6.276, -13.84], [-4.6, 7.939, -13.556], [1.415, 9.753, -12.862], [-2.34, 13.672, -12.699], [-1.177, 7.971, -12.977], [-0.9, 11.434, -11.738], [-4.662, 11.642, -11.554], [3.203, 7.684, -11.639], [-3.331, 7.8, -11.618], [0.507, 3.797, -11.421], [0.367, 7.644, -11.15], [-3.897, 5.745, -10.51], [-3.807, 9.709, -10.34], [-3.892, 13.541, -10.299], [-0.055, 1.834, -10.242], [0.098, 9.804, -10.24], [-0.048, 5.67, -10.085], [-5.778, 5.828, -8.959], [-5.78, 9.594, -8.945], [-1.922, 9.727, -8.904], [-2.057, 5.76, -8.888], [1.945, 5.779, -8.812], [-1.894, 2.009, -8.792], [-1.965, 7.75, -7.583], [-5.798, 7.71, -7.539], [-1.916, 11.649, -7.552], [-5.77, 11.541, -7.539], [1.922, 7.752, -7.508], [-1.945, 3.912, -7.447], [0.0, 0.002, -6.144], [0.033, 3.873, -6.139], [-0.024, 7.734, -6.153], [-0.018, 11.61, -6.121], [-3.87, 7.743, -6.149], [-3.851, 11.604, -6.15], [0.0, 1.935, -4.788], [0.0, 5.804, -4.788], [0.0, 9.673, -4.788], [-3.869, 5.804, -4.788], [-3.869, 9.673, -4.788], [-3.869, 13.542, -4.788], [-5.804, 5.804, -3.42], [-5.804, 9.673, -3.42], [1.935, 5.804, -3.42], [1.935, 9.673, -3.42], [-1.935, 5.804, -3.42], [-1.935, 9.673, -3.42], [-5.804, 7.738, -2.052], [1.935, 3.869, -2.052], [1.935, 7.738, -2.052], [-1.935, 3.869, -2.052], [-1.935, 7.738, -2.052], [-1.935, 11.608, -2.052], [0.0, 11.608, -0.684], [-3.869, 7.738, -0.684], [-3.869, 11.608, -0.684], [0.0, 0.0, -0.684], [0.0, 3.869, -0.684], [0.0, 7.738, -0.684], [-3.869, 5.804, 0.684], [-3.869, 9.673, 0.684], [-3.869, 13.542, 0.684], [0.0, 1.935, 0.684], [0.0, 5.804, 0.684], [0.0, 9.673, 0.684], [1.935, 9.673, 2.052], [-1.935, 5.804, 2.052], [-1.935, 9.673, 2.052], [-1.935, 13.542, 2.052], [-5.804, 9.673, 2.052], [1.935, 5.804, 2.052], [-1.935, 3.869, 3.42], [-1.935, 7.738, 3.42], [-1.935, 11.608, 3.42], [-5.804, 7.738, 3.42], [1.935, 3.869, 3.42], [1.935, 7.738, 3.42], [0.0, 0.0, 4.788], [0.0, 3.869, 4.788], [0.0, 7.738, 4.788], [-3.869, 3.869, 4.788], [-3.869, 7.738, 4.788], [-3.869, 11.608, 4.788], [-0.006, 1.945, 6.168], [0.023, 5.809, 6.156], [-0.041, 9.67, 6.209], [-3.836, 5.808, 6.237], [-3.816, 9.653, 6.159], [-3.925, 13.543, 6.108], [-2.045, 13.553, 7.419], [-5.765, 9.625, 7.446], [1.936, 5.85, 7.529], [-1.95, 2.019, 7.527], [-1.794, 5.834, 7.599], [-1.96, 9.611, 7.636], [-5.673, 11.584, 8.818], [-1.963, 11.636, 8.914], [1.925, 7.809, 8.836], [-1.983, 3.872, 9.018], [-5.782, 7.737, 8.921], [-2.07, 7.706, 9.196], [-3.956, 5.706, 9.604], [0.113, 4.445, 10.036], [-3.847, 12.437, 10.238], [-3.938, 15.074, 10.161], [0.072, 7.086, 10.103], [-5.565, 9.762, 10.842], [-1.643, 10.686, 11.5], [-1.77, 3.18, 11.984], [-3.964, 5.111, 12.09], [0.097, 0.985, 12.147], [-2.4, 7.304, 12.291], [-4.246, 11.633, 12.622], [0.951, 5.462, 12.608], [-6.345, 6.377, 12.861], [-3.568, 9.45, 13.36], [0.282, 8.393, 12.328], [-0.586, 4.061, 14.316], [-4.636, 13.333, 14.338], [-6.268, 9.829, 14.271], [2.361, 8.191, 14.37], [-3.563, 5.016, 14.699], [-3.078, 11.399, 15.438], [-0.729, 6.713, 15.286], [-3.76, 8.088, 15.932], [1.456, 4.686, 16.355], [-0.737, 9.648, 14.569], [-2.988, 14.524, 16.216], [-1.843, 3.01, 16.474], [-1.684, 5.953, 18.148], [-4.044, 10.795, 18.521], [1.635, 7.686, 17.77], [-0.784, 12.472, 17.757], [0.734, 1.711, 18.025], [1.088, 5.062, 19.701], [-1.212, 9.298, 17.76], [-3.314, 13.766, 19.352], [1.722, 10.844, 19.675], [-4.294, 7.68, 19.344]]}, "structure_relaxed_in_r2scan": {"lattice_angstrom": [[3.869, 7.738, 0.0], [-7.738, 7.738, 0.0], [1.423, 1.029, 38.692]], "species": ["Lu", "Lu", "Lu", "Lu", "Lu", "Lu", "Lu", "Lu", "Lu", "Lu", "P", "P", "P", "P", "Lu", "Lu", "P", "Lu", "Lu", "P", "Lu", "Lu", "P", "Al", "Al", "Al", "Al", "Al", "Al", "P", "P", "P", "P", "P", "P", "Al", "Al", "Al", "Al", "Al", "Al", "P", "P", "P", "P", "P", "P", "Al", "Al", "Al", "Al", "Al", "Al", "P", "P", "P", "P", "P", "P", "Al", "Al", "Al", "Al", "Al", "Al", "P", "P", "P", "P", "P", "P", "Al", "Al", "Al", "Al", "Al", "Al", "P", "P", "P", "P", "P", "P", "Al", "Al", "Al", "Al", "Al", "Al", "P", "P", "P", "P", "P", "P", "Al", "Al", "Al", "Al", "Al", "Al", "P", "P", "P", "P", "P", "P", "Al", "Al", "Al", "Al", "Al", "Al", "P", "P", "P", "P", "P", "P", "Lu", "Al", "Al", "Al", "Al", "Lu", "Lu", "Lu", "P", "P", "Lu", "Al", "Lu", "Lu", "P", "Al", "P", "P", "Lu", "Lu", "Lu", "Lu", "Lu", "Lu", "Lu", "Lu", "Lu", "Lu", "Lu", "Lu", "Lu", "Lu", "Lu", "Lu", "Lu", "Lu", "Lu", "Lu"], "cartesian_positions_angstrom": [[-2.202, 6.677, -17.862], [1.345, 7.111, -17.648], [0.315, 1.263, -17.421], [-2.96, 10.171, -17.913], [-0.833, 12.344, -16.801], [-4.675, 8.035, -16.203], [-3.707, 13.856, -16.11], [1.686, 3.84, -16.149], [-1.811, 3.309, -16.081], [-0.596, 8.842, -15.641], [-0.447, 5.894, -16.035], [2.215, 8.354, -15.255], [-0.282, 11.375, -14.21], [-4.499, 12.353, -13.919], [-2.557, 5.976, -14.26], [-7.015, 9.126, -13.994], [-0.5, 3.866, -13.58], [-2.945, 10.152, -13.907], [1.062, 6.278, -13.811], [-4.583, 7.935, -13.524], [1.461, 9.742, -12.919], [-2.344, 13.662, -12.841], [-1.177, 7.967, -12.973], [-0.851, 11.458, -11.749], [-4.645, 11.66, -11.58], [3.254, 7.691, -11.633], [-3.332, 7.819, -11.605], [0.5, 3.79, -11.436], [0.371, 7.659, -11.169], [-3.866, 5.758, -10.484], [-3.829, 9.722, -10.32], [-3.888, 13.54, -10.292], [-0.061, 1.844, -10.214], [0.09, 9.804, -10.24], [-0.026, 5.676, -10.084], [-5.761, 5.841, -8.982], [-5.785, 9.589, -8.943], [-1.934, 9.733, -8.919], [-2.037, 5.777, -8.898], [1.96, 5.774, -8.824], [-1.9, 2.016, -8.795], [-1.957, 7.762, -7.576], [-5.794, 7.707, -7.531], [-1.912, 11.657, -7.563], [-5.777, 11.537, -7.536], [1.924, 7.75, -7.512], [-1.945, 3.921, -7.448], [0.0, -0.001, -6.159], [0.032, 3.874, -6.15], [-0.023, 7.733, -6.167], [-0.021, 11.612, -6.136], [-3.864, 7.742, -6.162], [-3.85, 11.605, -6.169], [0.0, 1.935, -4.788], [0.0, 5.804, -4.788], [0.0, 9.673, -4.788], [-3.869, 5.804, -4.788], [-3.869, 9.673, -4.788], [-3.869, 13.542, -4.788], [-5.804, 5.804, -3.42], [-5.804, 9.673, -3.42], [1.935, 5.804, -3.42], [1.935, 9.673, -3.42], [-1.935, 5.804, -3.42], [-1.935, 9.673, -3.42], [-5.804, 7.738, -2.052], [1.935, 3.869, -2.052], [1.935, 7.738, -2.052], [-1.935, 3.869, -2.052], [-1.935, 7.738, -2.052], [-1.935, 11.608, -2.052], [0.0, 11.608, -0.684], [-3.869, 7.738, -0.684], [-3.869, 11.608, -0.684], [0.0, 0.0, -0.684], [0.0, 3.869, -0.684], [0.0, 7.738, -0.684], [-3.869, 5.804, 0.684], [-3.869, 9.673, 0.684], [-3.869, 13.542, 0.684], [0.0, 1.935, 0.684], [0.0, 5.804, 0.684], [0.0, 9.673, 0.684], [1.935, 9.673, 2.052], [-1.935, 5.804, 2.052], [-1.935, 9.673, 2.052], [-1.935, 13.542, 2.052], [-5.804, 9.673, 2.052], [1.935, 5.804, 2.052], [-1.935, 3.869, 3.42], [-1.935, 7.738, 3.42], [-1.935, 11.608, 3.42], [-5.804, 7.738, 3.42], [1.935, 3.869, 3.42], [1.935, 7.738, 3.42], [0.0, 0.0, 4.788], [0.0, 3.869, 4.788], [0.0, 7.738, 4.788], [-3.869, 3.869, 4.788], [-3.869, 7.738, 4.788], [-3.869, 11.608, 4.788], [-0.011, 1.942, 6.155], [0.027, 5.808, 6.121], [-0.036, 9.672, 6.192], [-3.839, 5.806, 6.22], [-3.813, 9.654, 6.153], [-3.92, 13.544, 6.098], [-2.042, 13.534, 7.43], [-5.77, 9.594, 7.438], [1.924, 5.856, 7.509], [-1.95, 2.022, 7.534], [-1.778, 5.802, 7.579], [-1.946, 9.614, 7.643], [-5.688, 11.584, 8.743], [-1.953, 11.627, 8.94], [1.936, 7.794, 8.813], [-1.968, 3.879, 9.006], [-5.78, 7.73, 8.936], [-2.018, 7.682, 9.118], [-3.926, 5.717, 9.561], [0.119, 4.438, 10.007], [-3.875, 12.384, 10.198], [-3.945, 15.055, 10.161], [0.088, 7.071, 10.089], [-5.637, 9.852, 10.832], [-1.648, 10.838, 11.649], [-1.724, 3.244, 11.996], [-3.906, 5.22, 12.061], [0.096, 0.958, 12.113], [-2.342, 7.391, 12.196], [-4.304, 11.702, 12.621], [0.852, 5.434, 12.656], [-6.33, 6.383, 12.996], [-3.635, 9.491, 13.33], [0.345, 8.47, 12.256], [-0.536, 3.941, 14.41], [-4.719, 13.379, 14.364], [-6.277, 9.76, 14.228], [2.367, 8.261, 14.381], [-3.508, 4.977, 14.652], [-3.035, 11.468, 15.341], [-0.75, 6.62, 15.338], [-3.786, 8.131, 15.964], [1.461, 4.592, 16.369], [-0.797, 9.566, 14.567], [-3.089, 14.584, 16.292], [-1.89, 3.002, 16.585], [-1.746, 5.986, 18.229], [-4.005, 10.735, 18.492], [1.636, 7.662, 17.837], [-0.787, 12.521, 17.707], [0.677, 1.677, 18.272], [1.067, 5.016, 19.702], [-1.176, 9.304, 17.784], [-3.338, 13.723, 19.457], [1.737, 10.944, 19.819], [-4.342, 7.668, 19.5]]}}, {"contact_face": "(10-10)", "contact_strains_percent": [0.0, -6.7], "area_angstrom2": 89.8, "formula": "Al48Lu41P55", "electron_barrier_eV": 0.34, "hole_barrier_eV": 1.91, "interface_energy_J_per_m2": -1.21, "depth_of_the_deepest_atom_whose_bonding_differs_from_the_bulks_angstrom": 5.5, "k_mesh": [6, 2, 1], "largest_force_eV_per_angstrom": 0.061, "relaxation_settled": true, "thickest_mixed_layer_angstrom": 4.3, "contact_atoms": 41, "contact_atoms_over_3.6_angstrom_from_the_semiconductors": 8, "structure_from_the_learned_potential": {"lattice_angstrom": [[3.869, 3.869, 0.0], [-11.608, 11.608, 0.0], [1.553, 1.283, 34.749]], "species": ["Lu", "Lu", "Lu", "Lu", "Lu", "Lu", "Lu", "Lu", "Lu", "P", "P", "P", "P", "Lu", "Lu", "P", "Lu", "Lu", "Lu", "Lu", "P", "Al", "Al", "Al", "Lu", "Al", "P", "Al", "P", "P", "P", "P", "P", "Al", "Al", "Al", "Al", "Al", "Al", "Al", "P", "P", "P", "P", "P", "P", "Al", "Al", "Al", "Al", "Al", "Al", "P", "P", "P", "P", "P", "P", "Al", "Al", "Al", "Al", "Al", "Al", "P", "P", "P", "P", "P", "P", "Al", "Al", "Al", "Al", "Al", "Al", "P", "P", "P", "P", "P", "P", "Al", "Al", "Al", "Al", "Al", "Al", "P", "P", "P", "P", "P", "P", "Al", "Al", "Al", "Al", "Al", "Al", "P", "P", "P", "P", "P", "P", "Al", "Al", "Al", "Al", "Lu", "Al", "Lu", "P", "Lu", "P", "Lu", "P", "Lu", "Lu", "P", "P", "Al", "P", "Lu", "Lu", "Lu", "Lu", "P", "Lu", "Lu", "Lu", "Lu", "Lu", "Lu", "Lu", "Lu", "Lu", "Lu", "Lu", "Lu", "Lu", "Lu", "Lu"], "cartesian_positions_angstrom": [[-1.602, 4.642, -14.032], [-6.582, 8.981, -13.834], [0.917, 2.369, -13.824], [-8.31, 11.574, -14.172], [-4.123, 6.859, -13.704], [-0.85, 7.685, -13.136], [1.471, 5.519, -13.291], [-7.613, 14.882, -13.742], [-3.449, 9.76, -12.904], [-7.888, 9.835, -11.54], [-0.554, 5.513, -11.311], [-0.513, 1.727, -11.282], [-4.555, 5.551, -10.828], [-5.912, 11.747, -11.571], [-5.916, 8.042, -10.794], [-8.37, 13.329, -11.879], [-9.975, 11.612, -10.635], [-2.536, 7.292, -10.496], [-2.502, 3.649, -10.527], [1.567, 3.597, -10.503], [-3.997, 9.895, -10.311], [-5.996, 5.756, -8.675], [-0.66, 1.91, -8.836], [-0.445, 5.635, -8.812], [-8.058, 9.722, -8.78], [-7.473, 13.084, -9.511], [-5.935, 11.728, -7.594], [-4.782, 9.781, -8.147], [-5.94, 7.82, -7.603], [-1.801, 3.848, -7.774], [-1.882, 7.507, -7.695], [-9.722, 11.314, -7.452], [1.984, 4.094, -7.538], [-4.004, 11.579, -6.114], [-7.803, 11.635, -6.094], [-3.79, 3.859, -6.239], [-3.824, 7.772, -6.227], [-0.011, -0.025, -6.114], [0.026, 3.892, -6.178], [-9.691, 13.482, -8.209], [-7.738, 9.673, -4.788], [-7.738, 13.542, -4.788], [-3.869, 5.804, -4.788], [-3.869, 9.673, -4.788], [0.0, 1.935, -4.788], [0.0, 5.804, -4.788], [-1.935, 9.673, -3.42], [-5.804, 9.673, -3.42], [1.935, 5.804, -3.42], [-1.935, 5.804, -3.42], [-5.804, 13.542, -3.42], [-9.673, 13.542, -3.42], [-5.804, 7.738, -2.052], [-5.804, 11.608, -2.052], [-1.935, 3.869, -2.052], [-1.935, 7.738, -2.052], [-9.673, 11.608, -2.052], [1.935, 3.869, -2.052], [-3.869, 3.869, -0.684], [-3.869, 7.738, -0.684], [0.0, 0.0, -0.684], [0.0, 3.869, -0.684], [-7.738, 7.738, -0.684], [-7.738, 11.608, -0.684], [-3.869, 5.804, 0.684], [-3.869, 9.673, 0.684], [0.0, 1.935, 0.684], [0.0, 5.804, 0.684], [-7.738, 9.673, 0.684], [-7.738, 13.542, 0.684], [1.935, 5.804, 2.052], [-1.935, 5.804, 2.052], [-5.804, 13.542, 2.052], [1.935, 1.935, 2.052], [-5.804, 5.804, 2.052], [-5.804, 9.673, 2.052], [-1.935, 3.869, 3.42], [-1.935, 7.738, 3.42], [-9.673, 11.608, 3.42], [1.935, 3.869, 3.42], [-5.804, 7.738, 3.42], [-5.804, 11.608, 3.42], [0.0, 0.0, 4.788], [0.0, 3.869, 4.788], [-7.738, 7.738, 4.788], [-7.738, 11.608, 4.788], [-3.869, 3.869, 4.788], [-3.869, 7.738, 4.788], [0.016, 1.934, 6.172], [-0.046, 5.809, 6.141], [-7.756, 9.667, 6.214], [-7.727, 13.54, 6.135], [-3.875, 5.784, 6.178], [-3.827, 9.693, 6.183], [-9.624, 13.484, 7.498], [-1.98, 2.023, 7.442], [-5.762, 9.611, 7.53], [-9.737, 9.747, 7.562], [-1.9, 9.672, 7.604], [-1.944, 5.797, 7.551], [1.966, 3.903, 8.681], [-5.985, 11.626, 8.881], [-5.513, 7.741, 8.991], [-2.05, 7.694, 8.929], [-1.907, 3.846, 8.991], [-9.737, 11.66, 9.071], [-7.686, 7.989, 9.664], [0.247, 3.458, 10.127], [-7.798, 10.728, 10.134], [-0.26, 0.56, 10.215], [-2.746, 6.394, 11.202], [-0.135, 7.695, 10.242], [-5.709, 12.732, 11.694], [-0.017, 5.434, 11.706], [-5.707, 8.795, 11.67], [-3.809, 10.757, 11.838], [-1.781, 3.282, 12.078], [-8.013, 14.357, 11.994], [-9.864, 12.361, 12.278], [-1.75, 9.319, 12.818], [-7.496, 10.834, 12.551], [-3.044, 4.81, 13.791], [-3.935, 7.598, 13.672], [-0.138, 2.096, 13.714], [1.764, 4.044, 13.723], [-0.885, 6.5, 14.33], [-4.926, 10.588, 14.367], [-7.448, 13.171, 14.566], [-2.624, 8.589, 15.481], [-8.324, 10.072, 15.055], [-1.521, 3.344, 15.597], [-6.175, 7.938, 16.065], [-3.909, 5.762, 16.092], [-10.554, 12.548, 15.73], [-1.476, 7.208, 17.878], [-3.813, 9.39, 17.891], [-6.01, 11.638, 17.284], [-8.34, 14.16, 17.738], [0.857, 4.896, 17.432], [-4.723, 6.487, 19.052], [-7.26, 8.727, 19.211], [-9.12, 11.047, 18.197], [0.059, 1.897, 18.601], [-2.282, 4.175, 18.683]]}, "structure_relaxed_in_r2scan": {"lattice_angstrom": [[3.869, 3.869, 0.0], [-11.608, 11.608, 0.0], [1.598, 1.326, 34.936]], "species": ["Lu", "Lu", "Lu", "Lu", "Lu", "Lu", "Lu", "Lu", "Lu", "P", "P", "P", "P", "Lu", "Lu", "P", "Lu", "Lu", "Lu", "Lu", "P", "Al", "Al", "Al", "Lu", "Al", "P", "Al", "P", "P", "P", "P", "P", "Al", "Al", "Al", "Al", "Al", "Al", "Al", "P", "P", "P", "P", "P", "P", "Al", "Al", "Al", "Al", "Al", "Al", "P", "P", "P", "P", "P", "P", "Al", "Al", "Al", "Al", "Al", "Al", "P", "P", "P", "P", "P", "P", "Al", "Al", "Al", "Al", "Al", "Al", "P", "P", "P", "P", "P", "P", "Al", "Al", "Al", "Al", "Al", "Al", "P", "P", "P", "P", "P", "P", "Al", "Al", "Al", "Al", "Al", "Al", "P", "P", "P", "P", "P", "P", "Al", "Al", "Al", "Al", "Lu", "Al", "Lu", "P", "Lu", "P", "Lu", "P", "Lu", "Lu", "P", "P", "Al", "P", "Lu", "Lu", "Lu", "Lu", "P", "Lu", "Lu", "Lu", "Lu", "Lu", "Lu", "Lu", "Lu", "Lu", "Lu", "Lu", "Lu", "Lu", "Lu", "Lu"], "cartesian_positions_angstrom": [[-1.596, 4.586, -14.246], [-6.626, 8.898, -13.943], [0.91, 2.277, -13.734], [-8.362, 11.524, -14.208], [-4.135, 6.811, -13.683], [-0.869, 7.625, -13.173], [1.437, 5.512, -13.275], [-7.689, 14.875, -13.703], [-3.486, 9.714, -12.927], [-7.916, 9.752, -11.602], [-0.592, 5.454, -11.468], [-0.534, 1.61, -11.292], [-4.543, 5.479, -10.79], [-5.968, 11.708, -11.653], [-5.938, 7.968, -10.784], [-8.444, 13.252, -11.915], [-10.006, 11.557, -10.618], [-2.538, 7.257, -10.481], [-2.497, 3.609, -10.547], [1.509, 3.562, -10.522], [-4.093, 9.871, -10.356], [-6.019, 5.711, -8.676], [-0.597, 1.96, -8.846], [-0.437, 5.544, -8.928], [-8.114, 9.732, -8.775], [-7.508, 12.967, -9.562], [-5.941, 11.711, -7.584], [-4.738, 9.789, -8.13], [-5.973, 7.823, -7.674], [-1.795, 3.852, -7.787], [-1.881, 7.482, -7.682], [-9.694, 11.368, -7.394], [2.018, 4.134, -7.544], [-3.972, 11.588, -6.123], [-7.77, 11.626, -6.072], [-3.791, 3.866, -6.255], [-3.825, 7.773, -6.26], [-0.007, -0.018, -6.107], [0.029, 3.907, -6.214], [-9.641, 13.515, -8.227], [-7.738, 9.673, -4.788], [-7.738, 13.542, -4.788], [-3.869, 5.804, -4.788], [-3.869, 9.673, -4.788], [0.0, 1.935, -4.788], [0.0, 5.804, -4.788], [-1.935, 9.673, -3.42], [-5.804, 9.673, -3.42], [1.935, 5.804, -3.42], [-1.935, 5.804, -3.42], [-5.804, 13.542, -3.42], [-9.673, 13.542, -3.42], [-5.804, 7.738, -2.052], [-5.804, 11.608, -2.052], [-1.935, 3.869, -2.052], [-1.935, 7.738, -2.052], [-9.673, 11.608, -2.052], [1.935, 3.869, -2.052], [-3.869, 3.869, -0.684], [-3.869, 7.738, -0.684], [0.0, 0.0, -0.684], [0.0, 3.869, -0.684], [-7.738, 7.738, -0.684], [-7.738, 11.608, -0.684], [-3.869, 5.804, 0.684], [-3.869, 9.673, 0.684], [0.0, 1.935, 0.684], [0.0, 5.804, 0.684], [-7.738, 9.673, 0.684], [-7.738, 13.542, 0.684], [1.935, 5.804, 2.052], [-1.935, 5.804, 2.052], [-5.804, 13.542, 2.052], [1.935, 1.935, 2.052], [-5.804, 5.804, 2.052], [-5.804, 9.673, 2.052], [-1.935, 3.869, 3.42], [-1.935, 7.738, 3.42], [-9.673, 11.608, 3.42], [1.935, 3.869, 3.42], [-5.804, 7.738, 3.42], [-5.804, 11.608, 3.42], [0.0, 0.0, 4.788], [0.0, 3.869, 4.788], [-7.738, 7.738, 4.788], [-7.738, 11.608, 4.788], [-3.869, 3.869, 4.788], [-3.869, 7.738, 4.788], [0.016, 1.93, 6.153], [-0.038, 5.804, 6.138], [-7.757, 9.662, 6.197], [-7.734, 13.537, 6.118], [-3.868, 5.786, 6.169], [-3.826, 9.685, 6.169], [-9.628, 13.478, 7.494], [-1.968, 2.002, 7.45], [-5.764, 9.587, 7.519], [-9.742, 9.7, 7.542], [-1.899, 9.67, 7.601], [-1.939, 5.786, 7.564], [1.97, 3.889, 8.681], [-5.974, 11.584, 8.86], [-5.538, 7.736, 8.974], [-2.043, 7.698, 8.905], [-1.895, 3.816, 8.981], [-9.697, 11.608, 8.989], [-7.702, 7.978, 9.7], [0.263, 3.458, 10.146], [-7.791, 10.725, 10.158], [-0.164, 0.446, 10.138], [-2.779, 6.453, 11.212], [-0.14, 7.715, 10.233], [-5.722, 12.767, 11.762], [-0.051, 5.55, 11.653], [-5.722, 8.802, 11.704], [-3.815, 10.761, 11.842], [-1.784, 3.386, 12.041], [-8.026, 14.376, 11.979], [-9.918, 12.421, 12.314], [-1.746, 9.346, 12.854], [-7.525, 10.861, 12.546], [-3.03, 4.936, 13.752], [-3.899, 7.594, 13.686], [-0.159, 2.165, 13.687], [1.726, 4.148, 13.642], [-0.837, 6.577, 14.346], [-4.902, 10.592, 14.395], [-7.495, 13.205, 14.541], [-2.646, 8.71, 15.477], [-8.325, 10.092, 15.098], [-1.534, 3.46, 15.553], [-6.165, 7.91, 16.126], [-3.914, 5.792, 16.141], [-10.603, 12.624, 15.816], [-1.48, 7.251, 17.934], [-3.826, 9.405, 17.924], [-6.045, 11.658, 17.32], [-8.328, 14.171, 17.903], [0.851, 4.949, 17.353], [-4.701, 6.506, 19.212], [-7.305, 8.716, 19.217], [-9.18, 11.108, 18.318], [0.065, 1.95, 18.795], [-2.284, 4.216, 18.678]]}}], "notes_on_the_results": {"known_limit": "Where our DFT code holds a lanthanide's 4f shell in the core, it uses pslibrary's PAW files with an added f projector. That projector was set by agreement with VASP, so a repeat in VASP isn't wholly independent. ", "notes": ["in cells 1, 2 and 3 the two interfaces together are rich in the semiconductor's anions, as the search could choose among a face's endings and add atoms; a real contact with fewer to draw on could have another barrier", "in all of its cells the two crystals have mixed, so the interface isn't abrupt: the barrier there is that of the mixed layer found, and not of the contact's own crystal and face, and the interface energy includes the heat of that reaction, as far as this thin cell and short search let it go", "the search could add or remove atoms at the chemical potentials given, as if from a reservoir, and the interface energy includes what that gained; had the two crystals been their only source, with pure elements left over, the same cells would give −0.90 J/m², or less if those elements reacted in turn"]}, "run_times": ["structure search with the learned potential PET-MAD, 4 runs (93 to 157 atoms): 582 to 860 s each on 16 vCPUs (AMD EPYC).", "r²SCAN relaxation in our DFT code, 3 runs (93 to 157 atoms): 146 to 624 s each on 16 vCPUs (AMD EPYC).", "r²SCAN single point in our DFT code, 3 runs (93 to 157 atoms): 232 to 3,012 s each on 16 vCPUs (Intel Xeon)."]}